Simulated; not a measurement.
{"formula": "ScAlGe", "space_group": "Cmcm", "property": "surface energy and work function", "of": {"face": "(0 1 0)", "termination": "Sc, with Ge at 0.71 Å beneath it as cut"}, "method": {"name": "r²SCAN on a slab", "program": "dft", "known_error": "In our r²SCAN tests, work functions were 0.2 eV too low on average and up to 0.7 (37 faces of 16 crystals), and five elements' mean surface energies within 21% of measurement; compounds' are untested."}, "notes": ["The surface stress is rough: in our test on one face of a metal, it went from 0.8 to 1.9 N/m with the mesh and the thickness.", "The cut breaks 18.5 Sc–Al (3.40 Å), 18.5 Sc–Ge (2.77 Å) and 18.5 Sc–Sc (3.60 Å) bonds per nm², for the two new faces together.", "The slab is bare and stoichiometric. A learned potential (PET-OMat) chose its cut and starting positions, from which r²SCAN relaxed it. A reconstruction may have been missed, and no other thickness was tried."], "structure": {"cell": {"a": 3.916, "b": 9.935, "c": 5.513}, "sites": [["Sc", "4c", 0, 0.3126, 0.25], ["Al", "4a", 0, 0, 0], ["Ge", "4c", 0, 0.6154, 0.25]], "relaxed_in": "r²SCAN", "starting_structure": "a calculated one from the Materials Project", "slab": {"atoms": 18, "thickness_A": 14.9, "surface_cell": {"a": 3.92, "b": 5.51, "gamma": 90.0}}}, "values": {"surface_energy_J_per_m2": 1.34, "work_function_eV": 2.92, "tensile_surface_stress_averaged_over_directions_N_per_m": 0.5, "outer_atoms_move_out_from_slab_middle_A": {"Sc": -0.28}}, "ground_state": {"method": "r²SCAN", "program": "dft", "energy_above_hull_meV_per_atom": 0, "magnetic_order": "none"}, "notes_on_the_results": {"notes": ["Another cut of this face gives 1.31 J/m²."]}, "run_times": {"this_property": ["The learned potential PET-OMat, first guess at the structure, which DFT may not use (6 atoms): 9 s on 4 vCPUs (AMD EPYC).", "The learned potential PET-OMat, screening and relaxations of candidate slabs, 3 runs (at most 112 atoms): from 32 s (1 face) to 1.8 min (12 faces) on 16 vCPUs (AMD EPYC), summing to 2.9 min.", "r²SCAN relaxation in a fixed cell, 5 runs (cell with vacuum): from 18 s (18 atoms, 70 k-points, 4 steps) to 38 s (36 atoms, 35 k-points, 6 steps) on 16 vCPUs (AMD EPYC), summing to 2.4 min.", "r²SCAN single point, 10 runs: from 10 s (6 atoms, 1,960 k-points) to 62 s (36 atoms, 88 k-points, cell with vacuum) on 16 vCPUs (AMD EPYC), summing to 4.3 min.", "Together these used 2.6 vCPU-hours.", "These runs were for 5 cuts of its faces together."]}}